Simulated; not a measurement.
{"property": "capture of carriers at a defect's level", "host": "β-Si₃N₄", "formula": "Si3N4", "space_group": "P6_3/m", "defect": "Al on a site of Si next to O on a site of N", "symbol": "Al_Si–O_N", "level": "(-1/-2)", "lies_on": "site 1 of N's 2 kinds (3 Si at a mean 1.73 Å in the crystal)", "series": ["Capture at the levels of Al_Si–O_N in β-Si₃N₄", "Capture at the (-1/-2) level of Al_Si in β-Si₃N₄, alone and with a neighbouring defect", "Capture at the (-1/-2) level of O_N in β-Si₃N₄, alone and with a neighbouring defect"], "method": "Every value is calculated by DFT, and not measured, in our plane-wave PAW DFT code. Each is under its method's name: the screened hybrid HSE06; DD-r²SCAN, which is r²SCAN with a share of 1/ε∞ = 0.248 of unscreened exact exchange; the middle-range hybrid HISS; or plain r²SCAN, whose gap is too narrow. The cell has 168 sites, on r²SCAN's lattice, with one mean-value k-point and smooth cutoffs centred on 510 eV (HSE06 and HISS) and 540 eV (DD-r²SCAN and r²SCAN). Each charge's start came from a search of many sites, shapes and spins in r²SCAN and HSE06, on an earlier build. HSE06 relaxed those starts. To find two states that a downhill path joins, one charge's structure is then given the other charge and relaxed. Each method relaxed both states at those spins, and followed each along the line through the minima, with closed shells kept unpolarised. Lower electronic states were searched for at both minima's structures, and not at the other points. The points take a looser SCF tolerance than the default, which moved a test's energy by under 0.2 meV. Where the carrier leaves its orbital on the defect, the difference of the two curves is extended as a straight line. Levels have Kumagai and Oba's correction (Phys. Rev. B 89, 195205), and count from that method's own band edges. The ions beyond the cell are added, as a second vibration that a point charge displaces, to the relaxation energies, Huang–Rhys factors, light, barriers and cross-sections. Cross-sections follow Alkauskas, Yan and Van de Walle (Phys. Rev. B 90, 075202), on each method's anharmonic curves. All take HSE06's electron–phonon coupling with the bands within 26 meV of the edge, uncorrected for the cell's charge, and a point charge's Sommerfeld factor at HSE06's harmonic mean mass. That analysis is by our own code. There is no spin–orbit coupling, dispersion term, vibrational entropy or narrowing of the gap by vibrations.", "lab_check": {"result": "This kind missed most of the marks that were set before it was compared with measurements. Only its levels passed. The figures are HSE06's, mostly for Si, Ge and GaN, and no gate oxide or silicon nitride was checked.", "levels": "Passed in HSE06 and DD-r²SCAN, and missed in the other two. 55 of 57 were found, and missed by 0.13 eV on average (10% of the gap), and by up to 0.67. DD-r²SCAN's missed by 0.13, HISS's by 0.18 and r²SCAN's by 0.28. Differences within a host missed by 0.14 eV, which is 90% of their mean size, though those over 0.2 eV had the right sign in 93% of pairs. The only three in oxides (Ga₂O₃ and ZnO) were all about 0.4 eV too shallow (34 to 71% of their depth). HSE06's gaps of GaN and AlN are 8% too narrow, and the other hybrids' 5 to 16% too wide. Oxides' gaps may be further off.", "relaxation_energies": "Missed. 20 were too large by 0.17 eV on average (53% of the measured mean), as an offset and not a factor, and the other hybrids' were larger still. In GaN about 0.07 eV of that comes from how the measured ones are defined. Changes within a host were good to 28%, and those over 0.1 eV had the right sign in 96% of pairs. Ten phonon energies were 37% too low, largely as they leave out the ions beyond the cell.", "light": "Missed. All 16 energies were too low, by 0.45 eV on average (17%; DD-r²SCAN's missed by 12% and HISS's by 11%) and by up to 1.3 in ZnO, though changes over 0.2 eV within a host all had the right sign. Ten widths in GaN were within 11% on average, but their order was unreliable.", "cross_sections": "Missed badly. 30 of 44 got a value. The 16 that release under three times their relaxation energy were off by a median factor of 10, and by up to 10⁵. The other 14 were off by a median factor of about 6,000, and by up to 10¹⁰ or more, nearly all too low, as were all 7 at attractive centres.", "barriers": "Missed. The cross-sections' own had a value for only 11, which missed by 0.02 eV on average, or as much as their size. Of the 16 classical barriers on the curves, 8 were under 0.1 eV, and the rest were 0.12 to 2.3 eV. So a high barrier or a small cross-section here doesn't show that the real capture is slow."}, "known_error": "A random sample, of 69 levels of 25 defects, was repeated in HSE06 in a cell about twice as large, at one k-point. In gaps over 2 eV the levels moved by 0.3% of the gap on average, the relaxation energies by 1.5% of their mean and the barriers by 5% of theirs. In narrower gaps those were 1.3%, 7% and 27%, the last mostly in a few cases. Cross-sections typically moved under twofold, but at worst by over 10⁵ (in Ge). By the later, fuller set of those repeats, about one in nine distances between the minima, and one in seven Huang–Rhys factors, moved by 10% or more. Searching 26 crossings in all coordinates changed their barriers by about 20% of their mean, and lowered 5 by over 0.1 eV. In a small cell, VASP's HSE06 repeated 172 sums of the two relaxation energies to 0.3% of their mean in the wider gaps, and to 0.5% in the narrower. In one more it ended in another electronic state, and was 55% higher. A barrier that rests on an extended curve is rough. Searching 61 defects again, with three times the random moves, found a lower state at 7 of their 183 stable charges (4%).", "definitions": "Q is the mass-weighted distance along the straight line from the higher charge's minimum (x = 0) to the lower's (x = 1). A charge's relaxation energy is its energy at the other's structure above its own minimum. Its phonon energy is from the cell's curvature along Q about that minimum, and its Huang–Rhys factor counts the phonons in its relaxation. A barrier on the curves is the least classical energy at which the two states meet, with the carrier at its band's edge. Tunnelling or a crossing off the line can make a real activation energy far lower, and a repulsive centre's field adds to it. Marcus's is (released − λ)²/4λ, for the mean relaxation energy λ, where the two are within twofold. A capture is inverted if it releases more than the final charge's relaxation energy. Light's energies are vertical ones, between the level and that band's edge. They're given where they lie in the gap and both charges keep the carrier on the defect, and don't show that it glows. A width is at half height, for a Gaussian. It takes one vibration along the line for all those in the cell, and so is narrower than they would give wherever soft and stiff ones both take part. A cross-section is for direct capture by many phonons alone, into one final structure, and is the coefficient over √(3kT/m), with the density-of-states mass. It leaves out capture through excited or hydrogen-like states, other vibrations, Auger capture and light, so a real one can be far larger. The carrier is taken to be in its band, though many oxides trap holes by themselves. A host's atom between the sites, with an empty site beside it, has sometimes just swung aside by about 1 Å, with its bonds whole. A small v is a vacancy.", "notes_with_values_in_HSE06_unless_they_name_another_method": ["Some of these results are doubtful; see the notes after them."], "band_gap_eV": {"HSE06": 5.77, "DD-r²SCAN": 6.95, "HISS": 6.62, "r²SCAN": 4.99}, "level_above_valence_band_eV": {"HSE06": 4.14, "DD-r²SCAN": 4.89, "HISS": 4.85, "r²SCAN": 3.6}, "distance_between_the_minima_u½Å": {"HSE06": 2.13, "DD-r²SCAN": 2.09, "HISS": 2.12, "r²SCAN": 2.09}, "longest_move_of_an_atom_Å": {"HSE06": 0.37, "DD-r²SCAN": 0.36, "HISS": 0.37, "r²SCAN": 0.36}, "part_of_each_relaxation_energy_from_ions_beyond_the_cell_eV": 0.21, "states": [{"charge": -1, "net_spin_μB": 1, "structure_in_HSE06": "One Si lies between the sites, with 3 N at 1.73 to 1.75 Å. One O lies on a 3-fold site of N, with 1 Si at 1.59 Å and 1 Al at 1.74 Å. One Al lies on a 4-fold site of Si, with 1 O at 1.74 Å and 3 N at 1.84 to 1.85 Å. A 4-fold site of Si is empty, 1.13 Å from the Si, 1.83 Å from the O and 2.93 Å from the Al.", "relaxation_energy_eV": {"HSE06": 1.28, "DD-r²SCAN": 1.32, "HISS": 1.36, "r²SCAN": 1.23}, "phonon_energy_meV": {"HSE06": 43, "DD-r²SCAN": 45, "HISS": 45, "r²SCAN": 44}, "Huang_Rhys_factor": {"HSE06": 26.0, "DD-r²SCAN": 26.0, "HISS": 27.0, "r²SCAN": 25.0}}, {"charge": -2, "net_spin_μB": 0, "structure_in_HSE06": "One Si lies between the sites, with 3 N at 1.82 to 1.88 Å. One O lies on a 3-fold site of N, with 1 Si at 1.58 Å and 1 Al at 1.73 Å. One Al lies on a 4-fold site of Si, with 1 O at 1.73 Å and 3 N at 1.84 to 1.87 Å. A 4-fold site of Si is empty, 1.50 Å from the Si, 1.85 Å from the O and 2.91 Å from the Al.", "relaxation_energy_eV": {"HSE06": 1.34, "DD-r²SCAN": 1.38, "HISS": 1.41, "r²SCAN": 1.28}, "phonon_energy_meV": {"HSE06": 47, "DD-r²SCAN": 48, "HISS": 48, "r²SCAN": 47}, "Huang_Rhys_factor": {"HSE06": 26.0, "DD-r²SCAN": 26.0, "HISS": 27.0, "r²SCAN": 25.0}}], "electron_capture": {"reaction": "Al_Si–O_N(-1) + e⁻ → Al_Si–O_N(-2)", "centre": "repulsive", "energy_released_eV": {"HSE06": 1.62, "DD-r²SCAN": 2.06, "HISS": 1.77, "r²SCAN": 1.39}, "barrier_on_the_curves_eV": {"HSE06": 0.02, "DD-r²SCAN": 0.09, "HISS": 0.02, "r²SCAN": 0.0}, "Marcus's_barrier_eV": {"HSE06": 0.02, "DD-r²SCAN": 0.09, "HISS": 0.03, "r²SCAN": 0.0}, "emitted_light_eV": {"HSE06": 0.28, "DD-r²SCAN": 0.68, "HISS": 0.36, "r²SCAN": 0.11}, "absorbed_light_that_frees_the_carrier_eV": {"HSE06": 2.9, "DD-r²SCAN": 3.38, "HISS": 3.13, "r²SCAN": 2.62}, "direct_multiphonon_cross_section_at_300_K_cm²": {"HSE06": 1e-18, "DD-r²SCAN": 2e-19, "HISS": 8.4e-19, "r²SCAN": 1.4e-18}, "its_range_among_the_hybrids_in_decades": 0.7, "in_HSE06": {"coupling_eV_per_u½Å": 0.01, "coupling_taken_at": "Al_Si–O_N(-2)", "Sommerfeld_factor_at_300_K": 0.0019, "coefficient_at_300_K_cm³_per_s": 1.5e-11, "cross_section_cm²": {"150 K": 1.5e-19, "450 K": 2.4e-18}, "its_activation_energy_near_300_K_eV": 0.06}}, "hole_capture": {"reaction": "Al_Si–O_N(-2) + h⁺ → Al_Si–O_N(-1)", "centre": "attractive", "energy_released_eV": {"HSE06": 4.14, "DD-r²SCAN": 4.89, "HISS": 4.85, "r²SCAN": 3.6}, "barrier_rests_on_an_extended_curve_in": "HSE06 and r²SCAN", "barrier_on_the_curves_eV": {"DD-r²SCAN": "over 2.5", "HISS": "over 2.5"}, "Marcus's_barrier_eV": {"HSE06": 1.54, "DD-r²SCAN": 2.33, "HISS": 2.16, "r²SCAN": 1.09}, "emitted_light_eV": {"HSE06": 2.87, "DD-r²SCAN": 3.58, "HISS": 3.49, "r²SCAN": 2.36}, "its_width_at_0_K_eV": {"HSE06": 0.63, "DD-r²SCAN": 0.65, "HISS": 0.66, "r²SCAN": 0.62}, "absorbed_light_that_frees_the_carrier_eV": {"HSE06": 5.48, "DD-r²SCAN": 6.27, "HISS": 6.26, "r²SCAN": 4.88}, "doubts_on_the_cross_section": "In HSE06 the capture releases over three times its relaxation energy, where one vibration gives far too little, and other routes usually take over. An attractive centre often captures much faster through its hydrogen-like states.", "direct_multiphonon_cross_section_at_300_K_cm²": {"HSE06": "under 1e-24", "DD-r²SCAN": "under 1e-24", "HISS": "under 1e-24", "r²SCAN": 1.3e-22}, "in_HSE06": {"coupling_eV_per_u½Å": 0.028, "coupling_taken_at": "Al_Si–O_N(-1)", "Sommerfeld_factor_at_300_K": 41.0}}, "agreement_between_methods": {"the_level_lies": {"in the gap's upper half": "HSE06, DD-r²SCAN, HISS and r²SCAN"}, "the_lower_barrier_on_the_curves_is": {"the electron's": "HSE06, DD-r²SCAN, HISS and r²SCAN"}, "the_electron's_capture_is": {"inverted": "HSE06, DD-r²SCAN, HISS and r²SCAN"}, "the_hole's_capture_is": {"inverted": "HSE06, DD-r²SCAN, HISS and r²SCAN"}, "range_of_λ_among_the_hybrids_as_percent_of_its_mean": 6}, "atoms_in_HSE06": {"orbital_that_takes_the_carrier": "By Löwdin's projections at x = 0.5 and one k-point, which can make like atoms differ, it has 65% on Si1 (mostly p), 8% on N1 (mostly p), 5% on N3 (mostly p) and 5% on N2 (mostly p), and 1% on the half of the atoms that is furthest from the defect.", "bonds_and_near_distances_that_change_most_Å_from_-1_to_-2": ["Si1–N3 1.748 → 1.880", "Si1–N2 1.748 → 1.879", "Si1–N1 1.728 → 1.818", "N2–Si3 1.730 → 1.704", "N3–Si4 1.730 → 1.704", "N2–Si5 1.729 → 1.704"], "columns": "atom | place at x = 0, in Å from the defect's middle | move to x = 1, in Å | moments at x = 0 and 1, in μB | Bader charges likewise", "nearest_atoms": ["Si1 | 1.41 -1.34 0.00 | 0.35 -0.11 0.00 | 0.52 0.00 | 2.40 1.69", "O1 | -1.11 0.22 0.00 | -0.02 0.01 0.00 | 0.00 0.00 | -1.69 -1.69", "Al1 | -0.72 1.91 0.00 | 0.01 -0.01 0.00 | 0.00 0.00 | 2.53 2.53", "Si2 | -2.56 -0.43 0.00 | -0.01 0.00 0.00 | 0.00 0.00 | 3.22 3.22", "N1 | 1.85 0.33 0.00 | -0.02 0.03 0.00 | 0.09 0.00 | -2.40 -2.40", "N6 | -2.38 2.72 0.00 | 0.00 0.00 0.00 | 0.00 0.00 | -2.40 -2.40", "N7 | 1.42 -3.97 0.00 | -0.05 -0.09 0.00 | 0.05 0.00 | -2.39 -2.40", "Si3 | 0.61 -3.53 -1.48 | -0.01 0.02 0.01 | 0.02 0.00 | 3.19 3.19", "Si4 | 0.61 -3.53 1.49 | -0.01 0.02 -0.01 | 0.02 0.00 | 3.19 3.19", "Si5 | 0.44 -0.78 -2.86 | 0.01 -0.02 0.05 | 0.01 0.00 | 3.19 3.18"]}, "curves_in_HSE06": {"columns": "x | Q in u½Å | the cell's energy in eV above its own minimum, of Al_Si–O_N(-1) | of Al_Si–O_N(-2). Brackets mark a point that the curve leaves out, as one charge's electrons are changing their state there or before it, and a dash one that wasn't obtained.", "points": ["-1.88 | -4.00 | 2.404 | –", "-1.27 | -2.70 | 1.341 | (4.199)", "-0.79 | -1.68 | 0.573 | 3.098", "-0.36 | -0.78 | 0.131 | 1.994", "0.00 | 0.00 | 0.000 | 1.133", "0.25 | 0.53 | 0.066 | 0.653", "0.50 | 1.06 | 0.266 | 0.295", "0.75 | 1.60 | 0.602 | 0.074", "1.00 | 2.13 | 1.069 | 0.000", "1.34 | 2.86 | 1.907 | 0.139", "1.72 | 3.65 | 3.029 | 0.590", "2.11 | 4.50 | 4.408 | 1.381", "2.55 | 5.44 | (6.010) | 2.569"]}, "host_crystal": {"primitive_cell_Å": ["0.0000 0.0000 -2.9061", "3.8027 -6.5865 0.0000", "-7.6055 0.0000 0.0000"], "supercell_matrix": [[0, 2, 1], [0, 1, -1], [-4, -1, 0]], "nearest_image_Å": 13.2, "means_over_directions_in_r²SCAN": {"optical_permittivity": 4.02, "static_permittivity": 7.75, "mean_longitudinal_optical_phonon_meV": 130}, "masses_of_one_band_and_valley_in_HSE06": {"electron": {"density_of_states": 0.71, "harmonic_mean": 0.47}, "hole": {"density_of_states": 1.0, "harmonic_mean": 0.96}}}, "notes_on_the_results": {"notes_with_values_in_HSE06_unless_they_name_another_method": ["Al_Si–O_N(-1) is never the lowest charge (a negative U), by at least 0.58 eV: 0 and -2 are equal at 4.72 eV from the valence band's edge.", "In the search for starts this pair at -2 lay above its separated parts at every Fermi level, so there it isn't bound, and would last only while they can't move."]}, "run_times": ["HSE06 relaxation and search for lower electronic states in our DFT code, 3 runs (168 atoms): 17 to 20 s each on one H100.", "HSE06 in our DFT code: both charges' relaxations, the points of both curves, and the searches for lower electronic states (168 atoms): 143 s on one H100.", "HSE06 relaxation of the perfect supercell, and band edges in the primitive cell, in our DFT code (168 atoms): 12 s on one H200.", "HSE06 electron–phonon couplings with the band edges in our DFT code (168 atoms): 115 s on one H100.", "DD-r²SCAN in our DFT code: both charges' relaxations, the points of both curves, and the searches for lower electronic states (168 atoms): 194 s on one H100.", "DD-r²SCAN relaxation of the perfect supercell, and band edges in the primitive cell, in our DFT code (168 atoms): 16 s on one H200.", "HISS in our DFT code: both charges' relaxations, the points of both curves, and the searches for lower electronic states (168 atoms): 283 s on one H100.", "HISS relaxation of the perfect supercell, and band edges in the primitive cell, in our DFT code (168 atoms): 27 s on one H200.", "r²SCAN in our DFT code: both charges' relaxations, the points of both curves, and the searches for lower electronic states (168 atoms): 678 s on 32 vCPUs (AMD EPYC 9755).", "r²SCAN relaxation of the perfect supercell, and band edges in the primitive cell, in our DFT code (168 atoms): 9 s on 32 vCPUs (AMD EPYC)."]}